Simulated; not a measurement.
{"material": "amorphous SiO₂/largely crystalline HfO₂ with an oxide layer of La", "family": "dipole layers between amorphous silica and largely crystalline hafnia", "design": {"dopant": "La", "codopant": null, "share": 50}, "added_cations_1e14_per_cm2": {"La": 7.26}, "method": "Learned potentials made this structure. NEP89 quenched the two films, and PET-MAD relaxed them, and then, with every mass set to 25 u, melted the middle of the stack at 5000 K, held it at 3200 K for 4.5 ps, cooled it to 1400 K in 9 ps and then to 100 K, and relaxed it. r²SCAN at 500 eV (PAW, Γ point, dipole correction) then relaxed it for up to 12 steps, towards 0.12 eV/Å. Atoms tagged 0 stayed where the potentials put them, and those tagged 2 moved as one body. The undoped stacks' and crystalline oxides' values were calculated beforehand in the DFT code, with the same PAW files. A threshold shift is the vacuum step of a blank, which is the same stack with a layer of HfO₂, less this stack's.", "check_against_measurements": "This method missed its check: for six elements, differences between mean shifts were 0.32 V off, where 0.25 was allowed and predicting no change gives 0.44. That supports a large change's direction, and not its size. The other quantities are unchecked.", "limits": "There is no silicon channel, gate metal or fixed charge, and the layer was put at the interface by hand. The potentials have no explicit long-range electrostatics. PET-MAD's energies favour large dipoles more than r²SCAN's do, so it probably exaggerates differences between layers. The slab's free faces can set its gap. The melt's height is fixed by an assumed volume for each oxide, which the added thickness mostly repeats.", "note": "This is one small glass. Its step scatters from glass to glass by 0.6 to 1.2 V, depending on the layer, so only the mean of many is a prediction. A state's shares are as the DFT code divides it among the atoms, and another division would give other shares.", "zero_of_the_shifts": "The blank only adds HfO₂ to HfO₂, which should shift nothing, yet its vacuum step lies 0.26 ± 0.05 V from that of the stack with no layer, for an unknown cause. So the zero of these shifts is unsure by about that much, and those from the blank were mostly more negative than the measured ones.", "threshold_shift_of_all_cells_V": {"mean": -0.573, "standard_error": 0.06, "cells": 127, "mean_from_the_stack_with_no_layer": -0.309}, "r2SCAN": {"vacuum_step_hafnia_less_silica_eV": -1.144, "slab_gap_eV": 4.066, "highest_filled_state_shares": {"O": 0.93, "Si": 0.01, "Hf": 0.02, "La": 0.04}, "lowest_empty_state_shares": {"O": 0.4, "Si": 0.0, "Hf": 0.6, "La": 0.0}, "threshold_shift_V": -0.479, "largest_force_left_eV_per_angstrom": 0.115, "dopants": {"La": {"effective_coordination_number": 5.04, "oxygen_bond_angstrom": 2.412, "share_of_its_oxygens_on_Si": 0.34, "share_of_its_oxygens_on_Hf": 0.66}}, "Si_O_Si_bridges": 43, "oxygens_on_one_Si": 10, "O_O_bonds": 0}, "structure_from_the_learned_potentials": {"cell_angstrom": [10.5, 10.5, 29.0], "elements": "O Si O Si O O O Si Si Si Si O O O O O O O Si O O O O O O O O Si Si O O O Si Si Si Si O O O O O Si O Si Si O O Si O O O Si Si Si O O Si O O O O O O O O O O Si Si O O Si O O O O Hf O Hf O Hf O O O O O O O Hf O O O O Hf O Hf Hf Hf Hf Hf O O O O O O O O Hf Hf O O O O O O O O Hf Hf O O Hf O Hf O O Hf O Hf O Hf O O Hf O Hf O Hf Hf O Hf O O O O O O O La La O O La O La La O La O La O La O", "tags": "11100011011101111000110011011101001011001111000111100000000100000100000112211211111112122112122122112222121111211122211212222222211211212212112211111111111111111111", "positions_angstrom": [[8.356, 5.785, 11.919], [3.948, 2.201, 15.831], [6.356, 2.567, 9.596], [8.991, 2.382, 6.134], [5.299, 9.043, 7.033], [9.316, 6.219, 5.048], [6.338, 4.108, 11.834], [8.715, 1.717, 11.356], [4.609, 7.704, 7.616], [1.862, 5.612, 10.782], [5.993, 2.69, 11.182], [1.8, 9.588, 9.291], [9.418, 9.768, 7.395], [0.047, 6.166, 14.377], [6.914, 5.587, 9.361], [1.724, 6.981, 9.928], [4.365, 5.14, 9.343], [3.86, 3.095, 7.921], [1.38, 1.75, 6.493], [6.755, 5.609, 5.04], [2.907, 5.746, 12.002], [4.895, 7.628, 9.216], [10.026, 8.776, 5.047], [5.055, 3.831, 5.782], [0.192, 0.839, 18.001], [7.116, 1.689, 11.882], [8.08, 2.36, 7.488], [5.486, 6.198, 9.769], [9.471, 4.852, 11.141], [1.603, 8.705, 11.879], [10.437, 7.407, 7.246], [9.149, 3.296, 11.375], [5.292, 5.45, 5.714], [2.692, 6.386, 6.065], [2.459, 0.539, 9.091], [8.342, 5.941, 8.674], [6.652, 6.082, 13.791], [9.486, 5.296, 9.582], [0.071, 2.704, 6.406], [8.96, 0.892, 5.429], [2.042, 4.401, 9.664], [3.217, 1.312, 11.974], [0.488, 5.145, 11.615], [1.201, 8.498, 10.349], [9.948, 10.167, 5.897], [8.339, 5.241, 7.233], [8.464, 3.611, 5.215], [7.425, 1.616, 8.762], [8.606, 1.229, 9.808], [2.082, 1.933, 12.956], [3.985, 10.466, 12.429], [4.161, 2.634, 6.399], [5.199, 0.071, 7.548], [8.218, 5.172, 5.614], [0.951, 0.298, 5.895], [2.693, 2.35, 5.727], [10.4, 7.28, 5.615], [2.547, 5.174, 7.158], [3.906, 0.121, 8.526], [10.149, 8.515, 9.771], [8.208, 7.57, 8.514], [5.4, 6.366, 7.081], [3.919, 6.022, 5.031], [6.625, 0.3, 8.256], [1.715, 1.569, 8.056], [2.532, 1.278, 10.501], [4.995, 1.237, 6.422], [9.597, 8.398, 8.245], [3.162, 4.442, 8.486], [3.12, 7.67, 6.959], [1.366, 6.71, 5.213], [6.725, 5.583, 12.297], [1.373, 5.861, 16.612], [1.909, 9.649, 23.965], [1.91, 6.151, 23.969], [2.434, 9.406, 17.008], [4.476, 4.555, 19.752], [1.907, 2.648, 23.965], [4.443, 9.433, 16.496], [8.099, 4.268, 16.664], [4.352, 0.717, 19.772], [9.909, 9.383, 15.423], [5.151, 2.608, 20.17], [4.202, 0.645, 15.281], [4.778, 0.264, 17.95], [4.314, 4.401, 21.956], [2.563, 2.255, 16.733], [9.564, 4.407, 21.954], [3.06, 7.9, 23.541], [5.659, 9.67, 20.35], [8.553, 9.011, 18.472], [9.567, 7.899, 21.956], [0.334, 6.043, 20.28], [3.056, 0.899, 23.538], [6.835, 0.902, 22.152], [1.566, 5.859, 18.616], [0.474, 9.649, 22.436], [5.725, 6.151, 22.44], [4.562, 7.959, 19.804], [9.631, 7.837, 19.7], [9.561, 0.906, 21.953], [1.589, 4.401, 22.151], [9.6, 9.653, 23.904], [9.598, 2.654, 23.905], [7.736, 1.132, 17.712], [9.602, 6.151, 23.911], [5.38, 2.532, 16.51], [0.122, 9.618, 20.293], [1.518, 9.858, 18.729], [9.38, 4.392, 19.846], [6.839, 4.402, 22.15], [5.723, 4.597, 18.223], [0.137, 2.734, 20.213], [2.626, 4.056, 18.984], [4.31, 0.9, 21.955], [7.161, 6.15, 23.968], [4.351, 9.652, 23.913], [3.77, 3.312, 14.675], [8.278, 10.067, 16.568], [8.306, 0.901, 23.537], [3.252, 6.408, 19.46], [4.351, 6.148, 23.909], [8.31, 7.9, 23.54], [1.594, 7.9, 22.15], [3.057, 4.398, 23.54], [7.158, 2.653, 23.967], [6.841, 7.899, 22.151], [5.721, 2.652, 22.439], [7.16, 9.65, 23.966], [1.374, 2.532, 18.32], [3.097, 9.348, 19.853], [5.722, 9.65, 22.44], [5.027, 7.932, 17.847], [8.467, 6.192, 19.28], [0.471, 2.651, 22.436], [0.052, 4.306, 18.112], [8.308, 4.401, 23.539], [1.585, 0.9, 22.149], [9.958, 5.063, 15.994], [0.473, 6.152, 22.44], [3.627, 8.256, 14.865], [6.922, 3.02, 17.59], [4.316, 7.906, 21.958], [4.348, 2.65, 23.908], [7.947, 3.13, 19.447], [8.24, 0.899, 15.032], [6.594, 9.261, 15.948], [0.102, 3.41, 15.015], [5.707, 6.519, 11.366], [1.326, 7.933, 15.492], [2.016, 4.228, 13.734], [8.722, 6.786, 16.102], [5.61, 6.217, 20.35], [4.048, 8.166, 12.615], [9.575, 0.836, 12.329], [8.386, 7.65, 13.947], [6.957, 6.525, 17.482], [2.416, 1.196, 19.368], [6.21, 0.435, 13.85], [6.526, 8.921, 13.119], [10.474, 1.137, 14.36], [0.717, 7.841, 18.423], [8.882, 0.881, 19.704], [4.527, 2.335, 11.704]]}, "structure_after_r2SCAN": {"cell_angstrom": [10.5, 10.5, 29.0], "elements": "O Si O Si O O O Si Si Si Si O O O O O O O Si O O O O O O O O Si Si O O O Si Si Si Si O O O O O Si O Si Si O O Si O O O Si Si Si O O Si O O O O O O O O O O Si Si O O Si O O O O Hf O Hf O Hf O O O O O O O Hf O O O O Hf O Hf Hf Hf Hf Hf O O O O O O O O Hf Hf O O O O O O O O Hf Hf O O Hf O Hf O O Hf O Hf O Hf O O Hf O Hf O Hf Hf O Hf O O O O O O O La La O O La O La La O La O La O La O", "tags": "11100011011101111000110011011101001011001111000111100000000100000100000112211211111112122112122122112222121111211122211212222222211211212212112211111111111111111111", "positions_angstrom": [[8.332, 5.738, 11.911], [4.054, 2.062, 15.694], [6.357, 2.592, 9.542], [8.991, 2.382, 6.134], [5.299, 9.043, 7.033], [9.316, 6.219, 5.048], [6.286, 4.074, 11.82], [8.665, 1.695, 11.329], [4.609, 7.704, 7.616], [1.843, 5.574, 10.774], [5.939, 2.684, 11.114], [1.794, 9.508, 9.142], [9.418, 9.768, 7.395], [0.046, 6.119, 14.293], [6.91, 5.578, 9.341], [1.7, 6.929, 9.896], [4.361, 5.143, 9.336], [3.86, 3.095, 7.921], [1.38, 1.75, 6.493], [6.755, 5.609, 5.04], [2.898, 5.718, 11.982], [4.894, 7.623, 9.218], [10.026, 8.776, 5.047], [5.055, 3.831, 5.782], [0.288, 0.699, 17.849], [7.051, 1.671, 11.818], [8.08, 2.36, 7.488], [5.49, 6.187, 9.756], [9.46, 4.817, 11.135], [1.684, 8.724, 11.778], [10.437, 7.407, 7.246], [9.11, 3.268, 11.361], [5.292, 5.45, 5.714], [2.692, 6.386, 6.065], [2.431, 0.485, 9.053], [8.342, 5.941, 8.674], [6.615, 6.006, 13.791], [9.477, 5.283, 9.582], [0.071, 2.704, 6.406], [8.96, 0.892, 5.429], [2.044, 4.367, 9.659], [3.216, 1.28, 11.914], [0.478, 5.098, 11.605], [1.226, 8.469, 10.274], [9.948, 10.167, 5.897], [8.339, 5.241, 7.233], [8.464, 3.611, 5.215], [7.42, 1.616, 8.746], [8.597, 1.214, 9.783], [2.093, 1.874, 12.928], [4.068, 10.49, 12.371], [4.161, 2.634, 6.399], [5.199, 0.071, 7.548], [8.218, 5.172, 5.614], [0.951, 0.298, 5.895], [2.693, 2.35, 5.727], [10.4, 7.28, 5.615], [2.547, 5.174, 7.158], [3.906, 0.121, 8.526], [10.152, 8.511, 9.768], [8.208, 7.57, 8.514], [5.4, 6.366, 7.081], [3.919, 6.022, 5.031], [6.625, 0.3, 8.256], [1.715, 1.569, 8.056], [2.43, 1.14, 10.5], [4.995, 1.237, 6.422], [9.597, 8.398, 8.245], [3.162, 4.442, 8.486], [3.12, 7.67, 6.959], [1.366, 6.71, 5.213], [6.704, 5.532, 12.293], [1.486, 5.703, 16.447], [2.015, 9.488, 23.83], [2.016, 5.99, 23.834], [2.534, 9.265, 16.902], [4.553, 4.396, 19.627], [2.013, 2.487, 23.83], [4.522, 9.278, 16.372], [8.194, 4.104, 16.54], [4.449, 0.557, 19.639], [9.972, 9.278, 15.307], [5.245, 2.451, 20.042], [4.26, 0.495, 15.179], [4.881, 0.122, 17.822], [4.42, 4.24, 21.82], [2.664, 2.167, 16.578], [9.67, 4.245, 21.819], [3.166, 7.738, 23.406], [5.752, 9.506, 20.218], [8.653, 8.887, 18.386], [9.673, 7.737, 21.821], [0.456, 5.891, 20.144], [3.162, 0.738, 23.403], [6.941, 0.74, 22.017], [1.666, 5.708, 18.461], [0.58, 9.488, 22.301], [5.831, 5.989, 22.305], [4.632, 7.809, 19.68], [9.745, 7.685, 19.564], [9.666, 0.744, 21.818], [1.695, 4.24, 22.016], [9.706, 9.492, 23.769], [9.704, 2.492, 23.77], [7.785, 0.968, 17.638], [9.708, 5.989, 23.776], [5.511, 2.354, 16.341], [0.232, 9.458, 20.164], [1.616, 9.723, 18.605], [9.488, 4.247, 19.715], [6.945, 4.241, 22.014], [5.78, 4.405, 18.088], [0.249, 2.584, 20.073], [2.715, 3.907, 18.849], [4.416, 0.739, 21.82], [7.267, 5.989, 23.833], [4.457, 9.49, 23.778], [3.944, 3.161, 14.519], [8.362, 9.927, 16.494], [8.412, 0.74, 23.402], [3.343, 6.256, 19.312], [4.457, 5.987, 23.774], [8.416, 7.739, 23.404], [1.7, 7.739, 22.014], [3.162, 4.237, 23.404], [7.264, 2.491, 23.831], [6.947, 7.738, 22.016], [5.827, 2.491, 22.304], [7.266, 9.488, 23.831], [1.467, 2.392, 18.181], [3.18, 9.207, 19.744], [5.828, 9.488, 22.305], [5.109, 7.792, 17.725], [8.571, 6.046, 19.187], [0.577, 2.49, 22.301], [0.147, 4.179, 17.974], [8.414, 4.24, 23.404], [1.691, 0.739, 22.014], [10.016, 4.965, 15.882], [0.579, 5.99, 22.304], [3.683, 8.145, 14.742], [7.021, 2.86, 17.463], [4.422, 7.745, 21.823], [4.454, 2.489, 23.773], [8.052, 2.998, 19.317], [8.312, 0.818, 15.009], [6.698, 9.128, 15.823], [0.177, 3.34, 14.894], [5.715, 6.489, 11.352], [1.37, 7.817, 15.383], [2.151, 4.154, 13.728], [8.753, 6.677, 16.063], [5.701, 6.065, 20.2], [4.119, 8.172, 12.512], [9.492, 0.784, 12.301], [8.342, 7.595, 13.93], [6.999, 6.35, 17.426], [2.522, 1.053, 19.198], [6.293, 0.397, 13.816], [6.53, 8.875, 13.036], [10.529, 1.062, 14.279], [0.801, 7.685, 18.26], [8.988, 0.74, 19.582], [4.433, 2.368, 11.524]]}, "run_times": ["melt and quench of 2 cells with the learned potential PET-MAD, 64 runs (164 atoms): 2,375 to 5,383 s each on 4 vCPUs (AMD EPYC, Intel Xeon).", "r²SCAN relaxation, 128 runs (164 atoms): 133 to 978 s each on 16 vCPUs (AMD EPYC, Intel Xeon).", "HSE06 single point, 4 runs (164 atoms): 462 to 799 s each on 16 vCPUs (AMD EPYC, Intel Xeon)."]}